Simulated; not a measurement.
{"material": "amorphous Si₆₀Sr₂₆Al₁₄ oxynitride with 51% N", "family": "silicate glasses and oxynitrides", "design": {"base": "Si", "second": "Al", "second_percent": 14, "third": "Sr", "third_percent": 26, "fourth": null, "fourth_percent": 0, "nitrogen": 51}, "nominal_atomic_percent": {"Al": 6.01, "N": 29.12, "O": 27.98, "Si": 25.74, "Sr": 11.16}, "method": "One cell of this glass, which learned potentials quenched from the melt and DFT then relaxed. One cell's values scatter about the glass's. Springs kept the hot anions from pairing. So fast a quench leaves more disorder than a real glass has, and the composition may really crystallise or unmix. VASP then calculated the cells in r²SCAN+rVV10 at one k-point, without spin. A cell counts as relaxed if no force is over 0.15 eV/Å. A learned potential proposes how the ions follow a strain or a field, and directions in which it slides are pinned. That can leave one cell's modulus a fifth too high. The moduli are Voigt's averages, an upper bound. Neighbours are counted within 1.32 times the cation's usual distance to its three nearest anions, and their means are over the cations. The mean bond length averages each kind of bond's median. The formation energy is from the elements' crystals and molecules, whose runs had their own cutoff and k-meshes, with no correction. The electrons' responses are plain r²SCAN's. The spectrum is of independent electrons on a finer mesh, with the empty bands raised by HSE06's shift. Tauc's line is fitted where α is 30,000 to 200,000 per cm, and no gap is given where it ends well below the cells' lowest transitions. The index is at 633 nm, from ε∞ in a finite field, with that spectrum's dispersion.", "check_against_measurements": {"summary": "Against measurements on dense films and bulk glasses of oxides and oxynitrides, this method's mean error, and its root-mean-square error in a change, were: density 1% low and 5% (45 cases); Young's modulus 18% low and 21% (29 cases); index 1% high and 3% (34 cases); dielectric constant κ 3% low and 37% (76 cases); Tauc gap 13% low and 23% (31 cases, and 1 with no value). Over amorphous materials of all sorts, they were 1% high and 2% for 50 bond lengths, and 1% high and 13% for 53 coordination numbers. No formation energy or thermal conductivity was compared.", "properties": {"density": {"bar": "met", "least_change_taken_as_resolved": "12%"}, "Young's modulus": {"bar": "missed, with an error in a change of 21% (23% among films), against a bar of 11% and 64% for predicting no change", "least_change_taken_as_resolved": "26%"}, "refractive index": {"bar": "missed, with an error in a change of 4.1% among films, against a bar of 3.5% and 19% for predicting no change", "least_change_taken_as_resolved": "7%"}, "dielectric constant κ": {"bar": "missed, with an error in a change of 37% (45% among films), against a bar of 15% and 90% for predicting no change", "least_change_taken_as_resolved": "57%"}, "Tauc gap": {"bar": "missed, with an error in a change of 23%, against a bar of 9% and 39% for predicting no change", "least_change_taken_as_resolved": "26%"}, "mean bond length": {"bar": "missed, with an error in a change of 2.7% among films, against a bar of 2% and 22% for predicting no change", "least_change_taken_as_resolved": "4%"}, "mean coordination number": {"bar": "missed, with an error in a change of 13% (15% among films), against a bar of 10% and 69% for predicting no change", "least_change_taken_as_resolved": "17%"}}}, "atoms_in_the_cell": {"Al": 6, "N": 30, "O": 29, "Si": 27, "Sr": 11}, "density_g_per_cm3": 3.335, "youngs_modulus_gpa": 116.259, "mean_coordination": 4.818, "mean_bond_length_angstrom": 2.109, "formation_energy_ev_per_atom": -2.14, "static_dielectric_constant": 9.756, "refractive_index": 1.815, "tauc_gap_ev": 4.408, "bulk_modulus_gpa": 97.617, "shear_modulus_gpa": 44.663, "electronic_dielectric_constant": 3.212, "hse06_gap_between_levels_at_gamma_ev": 3.908, "failures": [], "structure_from_the_learned_potential": {"cubic_cell_side_angstrom": 11.137, "positions_angstrom": {"Al": [[5.079, 0.421, 8.43], [4.446, 8.679, 6.379], [4.599, 3.91, 7.219], [9.328, 8.279, 3.233], [2.939, 1.903, 10.119], [0.026, 3.95, 6.038]], "N": [[9.668, 6.402, 2.925], [5.109, 9.718, 7.863], [1.736, 0.042, 4.57], [0.875, 1.758, 2.426], [7.707, 7.458, 1.213], [7.703, 9.45, 6.185], [7.711, 10.368, 0.653], [10.345, 2.932, 0.597], [1.702, 6.268, 9.209], [2.05, 3.62, 0.786], [3.336, 11.132, 2.604], [5.299, 2.27, 7.977], [0.088, 5.623, 0.26], [9.826, 9.1, 1.65], [7.445, 8.236, 3.799], [1.064, 8.443, 11.054], [6.668, 6.964, 8.561], [9.803, 2.904, 6.752], [3.167, 3.023, 3.18], [3.616, 5.227, 7.954], [5.654, 7.301, 5.994], [4.95, 4.243, 1.292], [9.909, 4.392, 9.263], [7.03, 5.594, 2.708], [0.869, 4.691, 2.912], [4.043, 9.52, 4.855], [5.773, 3.488, 4.027], [3.952, 1.827, 0.509], [6.416, 4.474, 6.979], [4.155, 7.64, 9.48]], "O": [[7.881, 2.722, 8.72], [5.929, 0.998, 2.109], [2.339, 6.315, 0.913], [10.615, 5.332, 5.157], [3.675, 3.358, 5.837], [5.108, 7.529, 2.149], [10.662, 10.747, 10.866], [9.577, 0.17, 6.371], [10.064, 1.543, 9.179], [2.384, 3.23, 9.169], [10.224, 8.898, 7.143], [6.274, 0.348, 9.8], [1.083, 4.269, 7.319], [7.991, 6.6, 6.163], [0.952, 10.281, 1.916], [8.62, 4.934, 0.549], [4.77, 10.362, 0.503], [1.268, 1.387, 10.729], [9.098, 8.476, 10.198], [9.983, 9.297, 4.543], [3.439, 0.67, 9.016], [2.914, 7.899, 7.144], [0.891, 11.118, 8.498], [6.324, 8.898, 10.186], [8.937, 1.695, 4.257], [0.94, 2.919, 4.947], [4.382, 1.139, 4.845], [7.433, 1.833, 6.321], [0.964, 7.246, 3.837]], "Si": [[10.061, 4.41, 10.934], [9.53, 2.986, 8.492], [0.139, 0.611, 9.726], [5.819, 4.427, 2.694], [7.167, 8.002, 5.493], [3.212, 6.818, 8.39], [6.532, 6.224, 7.064], [3.436, 10.951, 4.355], [2.082, 4.673, 8.499], [6.273, 10.304, 10.976], [1.323, 5.071, 1.314], [4.301, 2.788, 4.459], [6.617, 7.384, 2.595], [0.757, 2.445, 0.84], [11.129, 5.964, 3.722], [8.526, 8.853, 0.528], [8.484, 6.006, 1.773], [1.634, 0.277, 2.881], [9.044, 1.624, 5.854], [0.066, 9.478, 0.755], [9.35, 9.667, 6.018], [1.222, 6.807, 10.78], [5.598, 8.316, 8.827], [6.798, 2.851, 7.481], [1.443, 3.131, 3.437], [3.593, 3.21, 1.483], [4.515, 0.526, 1.504]], "Sr": [[6.47, 2.511, 10.914], [6.558, 11.115, 4.418], [2.91, 8.3, 2.459], [8.493, 10.333, 8.802], [9.402, 6.868, 8.438], [1.141, 8.829, 5.638], [5.549, 6.409, 11.046], [9.398, 0.746, 2.015], [8.118, 4.497, 4.827], [1.986, 1.584, 6.817], [2.652, 9.61, 9.402]]}}, "structure_relaxed_by_dft": {"cubic_cell_side_angstrom": 11.128, "positions_angstrom": {"Al": [[5.079, 0.427, 8.427], [4.457, 8.681, 6.377], [4.598, 3.908, 7.199], [9.327, 8.268, 3.227], [2.945, 1.904, 10.109], [0.031, 3.948, 6.04]], "N": [[9.656, 6.394, 2.914], [5.123, 9.716, 7.859], [1.738, 0.019, 4.575], [0.871, 1.753, 2.428], [7.691, 7.446, 1.19], [7.699, 9.439, 6.182], [7.713, 10.368, 0.657], [10.331, 2.918, 0.585], [1.711, 6.262, 9.206], [2.04, 3.609, 0.778], [3.323, 11.121, 2.601], [5.278, 2.253, 7.918], [0.078, 5.615, 0.259], [9.815, 9.067, 1.632], [7.443, 8.238, 3.785], [1.084, 8.437, 11.05], [6.662, 6.976, 8.545], [9.796, 2.909, 6.757], [3.154, 3.031, 3.175], [3.634, 5.225, 7.967], [5.654, 7.299, 5.98], [4.934, 4.248, 1.298], [9.87, 4.394, 9.254], [7.018, 5.6, 2.707], [0.865, 4.685, 2.911], [4.109, 9.545, 4.856], [5.762, 3.506, 4.032], [3.962, 1.827, 0.511], [6.426, 4.473, 6.966], [4.158, 7.648, 9.484]], "O": [[7.863, 2.687, 8.708], [5.918, 0.987, 2.133], [2.335, 6.303, 0.911], [10.589, 5.313, 5.147], [3.649, 3.383, 5.825], [5.093, 7.514, 2.154], [10.654, 10.725, 10.849], [9.576, 0.175, 6.346], [10.047, 1.536, 9.174], [2.37, 3.209, 9.138], [10.219, 8.886, 7.122], [6.265, 0.37, 9.802], [1.091, 4.295, 7.303], [7.99, 6.597, 6.146], [0.931, 10.269, 1.92], [8.597, 4.896, 0.564], [4.764, 10.346, 0.507], [1.273, 1.37, 10.719], [9.091, 8.479, 10.17], [9.973, 9.312, 4.518], [3.437, 0.665, 9.01], [2.93, 7.901, 7.145], [0.885, 11.102, 8.477], [6.34, 8.904, 10.179], [8.956, 1.757, 4.248], [0.932, 2.904, 4.952], [4.367, 1.156, 4.839], [7.434, 1.821, 6.302], [0.945, 7.245, 3.842]], "Si": [[10.042, 4.397, 10.924], [9.506, 2.979, 8.487], [0.137, 0.604, 9.714], [5.791, 4.453, 2.702], [7.166, 7.995, 5.476], [3.22, 6.815, 8.395], [6.526, 6.22, 7.051], [3.437, 10.948, 4.352], [2.089, 4.673, 8.492], [6.271, 10.31, 10.972], [1.311, 5.056, 1.31], [4.285, 2.802, 4.454], [6.612, 7.387, 2.582], [0.753, 2.431, 0.838], [11.107, 5.953, 3.716], [8.51, 8.844, 0.514], [8.471, 5.999, 1.764], [1.623, 0.269, 2.885], [9.049, 1.641, 5.848], [0.062, 9.46, 0.747], [9.343, 9.665, 5.999], [1.217, 6.795, 10.774], [5.599, 8.324, 8.829], [6.781, 2.839, 7.467], [1.433, 3.123, 3.44], [3.583, 3.208, 1.482], [4.505, 0.524, 1.506]], "Sr": [[6.557, 2.482, 11.018], [6.541, 11.112, 4.437], [2.893, 8.284, 2.453], [8.47, 10.332, 8.768], [9.388, 6.871, 8.428], [1.135, 8.813, 5.658], [5.532, 6.376, 11.027], [9.424, 0.686, 2.06], [8.103, 4.484, 4.821], [2.001, 1.57, 6.819], [2.647, 9.61, 9.406]]}}, "run_times": ["melt and quench on the learned potential PET-MAD-S 1.6 (with VASP's single points, to correct its pressure), 6 runs (98 to 103 atoms): 5,644 to 8,745 s each on 4 vCPUs (AMD EPYC).", "r²SCAN+rVV10 relaxation in VASP, 6 runs (98 to 103 atoms): 237 to 778 s each on 16 vCPUs (AMD EPYC, Intel Xeon).", "r²SCAN response to a field in VASP, 4 runs (98 to 103 atoms): 932 to 2,031 s each on 16 vCPUs (AMD EPYC, Intel Xeon).", "r²SCAN+rVV10 force constants in VASP, 4 runs (98 to 103 atoms): 498 to 641 s each on 16 vCPUs (AMD EPYC).", "r²SCAN+rVV10 elastic constants in VASP, 6 runs (98 to 103 atoms): 645 to 1,466 s each on 16 vCPUs (AMD EPYC, Intel Xeon).", "HSE06 levels in VASP, 4 runs (98 to 103 atoms): 167 to 198 s each on 16 vCPUs (AMD EPYC).", "r²SCAN optical spectrum in VASP, 4 runs (98 to 103 atoms): 361 to 850 s each on 16 vCPUs (AMD EPYC, Intel Xeon)."]}